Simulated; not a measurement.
{"formula": "Ba2SrRhO6", "space_group": "C2/m", "property": "band gap and magnetic moments under pressure", "method": {"name": "r²SCAN, from cells of slightly less and more volume with the shape and atoms relaxed, at 0 K", "program": "dft", "known_error": "In our tests of r²SCAN on nine mostly stiff crystals without moments, the gap's dE/d ln V was on average 1.0 eV from the measured one and its dE/dP 7 meV per GPa, though a soft crystal's error per GPa can be many times that, and those tests say nothing of a magnet's slopes."}, "notes": ["The remaining notes are on the crystal's structure and ground state.", "r²SCAN can choose the wrong magnetic order, or give one to a crystal that really has none."], "caution": "Some of these results are doubtful; see the notes after them.", "structure": {"cell": {"a": 10.387, "b": 5.984, "c": 6.109, "beta": 125.04}, "sites": [["Ba", "4i", 0.2468, 0, 0.7417], ["Sr", "2a", 0, 0, 0], ["Rh", "2d", 0, 0.5, 0.5], ["O", "4i", 0.2793, 0, 0.2175], ["O", "8j", 0.0343, 0.2732, 0.3149]], "relaxed_in": "r²SCAN", "starting_structure": "a calculated one from the Alexandria database"}, "values": {"gap_slope_with_pressure_meV_per_GPa": 6.3, "gap_slope_with_log_volume_eV": -0.69, "least_direct_gap_slope_with_log_volume_eV": -1.29, "log_moment_slope_with_log_volume": 0.12, "hydrostatic_bulk_modulus_GPa": 109}, "ground_state": {"method": "r²SCAN", "program": "dft", "energy_above_hull_meV_per_atom": 0, "band_gap_eV": 0.65, "magnetic_order": "antiferromagnetic"}, "notes_on_the_results": {"notes": ["With 2% less and more volume (steps of 0.02 in ln V), and the shape and atoms relaxed, in the same magnetic order, the pressure changes by +2.29 and −2.08 GPa, which is a bulk modulus of 109 GPa. Each 1% of volume changes a by 0.31%, b by 0.37% and c by 0.27%, and the angles too.", "The r²SCAN gap changes by +13 meV when squeezed and by −15 meV when stretched, so dE/d ln V is −0.69 eV and dE/dP is 6.3 meV per GPa.", "The least direct gap changes by +27 meV when squeezed and by −25 meV when stretched, so its dE/d ln V is −1.29 eV and its dE/dP is 11.8 meV per GPa.", "The integral of the spin density's size, which is 0.30 μB per atom, changes by −0.25% when squeezed and by +0.24% when stretched, so d ln m/d ln V is 0.12.", "A slope of under 1 eV in the volume is within the method's error, so even its sign is unsure.", "The remaining notes are on the crystal's structure and ground state.", "The crystal's relaxation began in space group P2_1/c with 20 atoms in the primitive cell, and ended within 0.03 Å of the higher symmetry of space group C2/m.", "In its magnetic order, a distortion shifts atoms by up to 0.01 Å, which is averaged out in the structure that is given.", "Without a U, the gap in r²SCAN of a compound with moments on an open d shell can be several times too narrow.", "The ground state leaves out spin–orbit coupling, which is strong on Rh, and can change or remove the moments, and with them the order and any gap."]}, "run_times": {"this_property": ["r²SCAN relaxation in a fixed cell, 9 runs (40 atoms, 72 k-points, spin-polarised): from 53 s (1 step) to 3.1 min (7 steps) on 16 vCPUs (AMD EPYC), summing to 19 min.", "r²SCAN relaxation in a fixed cell, 2 runs (40 atoms, 72 k-points, spin-polarised): 1.7 min (4 steps) and 2.5 min (6 steps) on 16 vCPUs (AMD EPYC).", "r²SCAN single point, 3 runs (20 atoms, spin-polarised): from 17 s (120 k-points) to 18 s (108 k-points) on 16 vCPUs (AMD EPYC), summing to 53 s.", "r²SCAN single point with band energies, 3 runs (20 atoms, spin-polarised): from 22 s (120 k-points, bands at 37 k-points) to 23 s (108 k-points, bands at 39 k-points) on 16 vCPUs (AMD EPYC), summing to 67 s.", "Together these used 6.8 vCPU-hours."]}}